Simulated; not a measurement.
{"formula": "Ti3Cu4Ge4", "space_group": "Immm", "property": "electric field gradients and quadrupole couplings", "method": {"name": "r²SCAN", "program": "dft", "known_error": "In our tests on 74 crystals, none a known magnet or with a U, 83 quadrupole couplings lay typically 10% from the measured ones, but small ones can be far off, and in four salts with nearly degenerate d orbitals Fe's Mössbauer splittings were mostly 1.6 to 3 times too large."}, "notes": ["The gradients are for atoms at rest. Vzz is the tensor's principal value of largest size. A coupling is the size of eQVzz/h, for the isotope's tabulated quadrupole moment Q (Stone, IAEA, INDC(NDS)-0833, 2021). A site's number counts its element's sites in the structure's order.", "The gradients are those of the magnetic state, whose order, uneven filling of the orbitals or slight distortion can give a site a gradient or an asymmetry that the structure's symmetry forbids. Where it makes a site's atoms differ, the largest is given. An NQR line leaves out the hyperfine field of that order, which would split it."], "caution": "The crystal's structure or ground state is in some doubt; see the notes after the results.", "structure": {"cell": {"a": 3.839, "b": 6.533, "c": 12.723}, "sites": [["Ti", "2a", 0, 0, 0], ["Ti", "4j", 0.5, 0, 0.3827], ["Cu", "8l", 0, 0.3038, 0.3249], ["Ge", "4h", 0, 0.2007, 0.5], ["Ge", "4i", 0, 0, 0.2176]], "relaxed_in": "r²SCAN", "starting_structure": "a calculated one from the Alexandria database"}, "values": {"sites": {"Ti1": {"Vzz_1e21_V_per_m2": 0.61, "asymmetry": 0.32, "isotope": "49Ti", "quadrupole_coupling_size_MHz": 3.62, "highest_NQR_line_MHz": 0.769}, "Ti2": {"Vzz_1e21_V_per_m2": -2.25, "asymmetry": 0.6, "isotope": "49Ti", "quadrupole_coupling_size_MHz": 13.4, "highest_NQR_line_MHz": 2.77}, "Cu": {"Vzz_1e21_V_per_m2": -1.06, "asymmetry": 0.14, "Vzz_axis": "at 50° to its shortest bond (to Ge)", "isotope": "63Cu", "quadrupole_coupling_size_MHz": 5.66, "highest_NQR_line_MHz": 2.84}, "Ge1": {"Vzz_1e21_V_per_m2": 7.29, "asymmetry": 0.25, "isotope": "73Ge", "quadrupole_coupling_size_MHz": 34.5, "highest_NQR_line_MHz": 5.73}, "Ge2": {"Vzz_1e21_V_per_m2": 5.75, "asymmetry": 0.23, "isotope": "73Ge", "quadrupole_coupling_size_MHz": 27.3, "highest_NQR_line_MHz": 4.52}}}, "ground_state": {"method": "r²SCAN", "program": "dft", "energy_above_hull_meV_per_atom": 68, "magnetic_order": "ferromagnetic"}, "notes_on_the_results": {"notes": ["Among the atoms of Cu, Vzz lies along 2 different directions.", "By Löwdin's projections, Cu's d orbitals hold 9.70 electrons, and dxy + dx²−y² − (dxz + dyz)/2 − dz² is +0.02, with z along the axis of Vzz. These counts move charge from anions to cations, so they compare only between sites with like neighbours, and to about 0.03 electron. A positive imbalance makes Vzz more positive, but uneven p orbitals, which aren't counted, often outweigh it.", "At Ti1, Ti2, Ge1 and Ge2, a coarser mesh of k-points may change the gradient by up to a quarter, or by 0.04 × 10²¹ V/m² where it is small.", "The remaining notes are on the crystal's structure and ground state.", "DFT often gives a metal weak moments that the real one lacks, so this one's may not be real."]}, "run_times": {"this_property": ["r²SCAN single point with electric field gradients, 2 runs (11 atoms, spin-polarised): 47 s (648 k-points) and 96 s (1,280 k-points) on 16 vCPUs (Intel Xeon).", "r²SCAN single point (11 atoms, 648 k-points, spin-polarised): 53 s on 16 vCPUs (AMD EPYC).", "Together these used 52 vCPU-minutes."]}}